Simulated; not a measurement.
{"formula": "Nb3As", "space_group": "P4_2/n", "property": "surface energy and work function", "of": {"face": "(1 0 0)", "termination": "Nb, with As at 0.10 Å beneath it as cut"}, "method": {"name": "r²SCAN on a slab", "program": "dft", "known_error": "In our r²SCAN tests, work functions were 0.2 eV too low on average and up to 0.7 (37 faces of 16 crystals), and five elements' mean surface energies within 21% of measurement; compounds' are untested."}, "notes": ["The surface stress is rough: in our test on one face of a metal, it went from 0.8 to 1.9 N/m with the mesh and the thickness.", "The cut breaks 40.8 Nb–Nb (2.60 to 3.56 Å) and 14.8 Nb–As (2.61 to 2.68 Å) bonds per nm², for the two new faces together.", "The slab is bare and stoichiometric. A learned potential (PET-OMat) chose its cut and starting positions, from which r²SCAN relaxed it. A reconstruction may have been missed, and no other thickness was tried."], "caution": "The crystal's structure or ground state is in some doubt; see the notes after the results.", "values": {"surface_energy_J_per_m2": 2.23, "work_function_eV": 3.83, "tensile_surface_stress_averaged_over_directions_N_per_m": 0.8, "outer_atoms_move_out_from_slab_middle_A": {"Nb": -0.47}}, "structure": {"origin_choice": 2, "cell": {"a": 10.307, "c": 5.229}, "sites": [["Nb", "8g", 0.0362, 0.5559, 0.2394], ["Nb", "8g", 0.1011, 0.2384, 0.0196], ["Nb", "8g", 0.1563, 0.6657, 0.7264], ["As", "8g", 0.0436, 0.2286, 0.521]], "relaxed_in": "r²SCAN", "starting_structure": "a measured one from the Crystallography Open Database", "slab": {"atoms": 32, "thickness_A": 10.3, "surface_cell": {"a": 5.23, "b": 10.31, "gamma": 90.0}}}, "ground_state": {"method": "r²SCAN", "program": "dft", "energy_above_hull_meV_per_atom": 0, "magnetic_order": "none"}, "notes_on_the_results": {"notes": ["Another cut of this face gives 2.13 J/m², as the mean of its two sides.", "The remaining notes are on the crystal's structure and ground state.", "Learned potentials relaxed some other structures of this formula and put them higher, and DFT didn't calculate them, so one may still be lower."]}, "run_times": {"this_property": ["The learned potential PET-OMat, first guess at the structure, which DFT may not use (32 atoms): 17 s on 4 vCPUs (AMD EPYC).", "The learned potential PET-OMat, screening and relaxations of candidate slabs, 4 runs: from 67 s (at most 112 atoms, 1 face) to 3.3 min (at most 112 atoms, 10 faces) on 16 vCPUs (AMD EPYC), summing to 8.9 min.", "r²SCAN relaxation in a fixed cell (64 atoms, 21 k-points, cell with vacuum, 7 steps): 94 s on 16 vCPUs (AMD EPYC).", "r²SCAN single point (64 atoms, 44 k-points, cell with vacuum): 99 s on 16 vCPUs (Intel Xeon).", "r²SCAN single point (32 atoms, 396 k-points): 3.1 min on 4 vCPUs (AMD EPYC 9R45).", "r²SCAN relaxation in a fixed cell, 4 runs (cell with vacuum): from 71 s (32 atoms, 28 k-points, 7 steps) to 2.1 min (64 atoms, 16 k-points, 8 steps) on 16 vCPUs, summing to 6.3 min.", "r²SCAN single point, 2 runs (32 atoms): 5 s (462 k-points) and 5 s (66 k-points, cell with vacuum) on one H100 GPU.", "r²SCAN single point, 3 runs (cell with vacuum): from 59 s to 75 s (both of those: 64 atoms, 36 k-points) on 16 vCPUs (AMD EPYC), summing to 3.3 min.", "r²SCAN single point (32 atoms, 468 k-points): 82 s on 4 vCPUs (AMD EPYC 9R45).", "Together these used 6.1 vCPU-hours and 10 s of an H100.", "These runs were for 5 cuts of its faces together."]}}